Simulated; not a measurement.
{"formula": "HfTi2O6", "space_group": "C2/m", "property": "large polarons", "method": {"name": "r²SCAN, by Fröhlich's model and Feynman's solution of it, from the band masses, the Born charges and the vibrations at Γ", "program": "dft", "known_error": "In our tests on six simple semiconductors and halides, the electrons' coupling lay within 20% of the value that follows from measurements in five (listed by Devreese, arXiv:cond-mat/0004497) and was half of it in CuCl (whose measured phonon we took from memory), and holes, edges of d or f bands and compounds of Pb, Bi or Po weren't tested."}, "notes": ["The values leave out spin–orbit coupling.", "The remaining notes are on the crystal's structure and ground state.", "In a wide-gap oxide of Ti, V, Nb, Ta, Mo or W, the gap in r²SCAN is typically 0 to 15% below the measured edge of absorption, by our tests."], "caution": "Some of these results are doubtful; see the notes after them.", "values": {"electron_frohlich_coupling": null, "electron_polaron_binding_meV": null, "electron_polaron_mass_m_e": null, "hole_frohlich_coupling": null, "hole_polaron_binding_meV": null, "hole_polaron_mass_m_e": null, "mean_longitudinal_polar_phonon_meV": null}, "structure": {"cell": {"a": 9.82, "b": 3.623, "c": 6.628, "beta": 118.74}, "sites": [["Hf", "2a", 0, 0, 0], ["Ti", "4i", 0.1775, 0, 0.6224], ["O", "4i", 0.0216, 0, 0.704], ["O", "4i", 0.2775, 0, 0.3984], ["O", "4i", 0.3585, 0, 0.9076]], "relaxed_in": "r²SCAN", "starting_structure": "a calculated one from the Alexandria database"}, "ground_state": {"method": "r²SCAN", "program": "dft", "energy_above_hull_meV_per_atom": 62, "magnetic_order": "none"}, "notes_on_the_results": {"notes": ["A vibration at Γ is imaginary, at 100i cm⁻¹, so the crystal would distort. That vibration's kinetic energy is 51% O and 42% Hf. The model can't be solved with that vibration. ε∞, which doesn't depend on the vibrations, is 5.36."]}, "run_times": {"this_property": ["r²SCAN DFPT Γ-point phonons, permittivity and Born charges with their ground state (9 atoms, 108 k-points, further k-points of its own for the field's response): 47 s on 4 vCPUs (Intel Xeon 6975P-C).", "r²SCAN single point with band energies, 8 runs (9 atoms, 108 k-points): from 7 s (bands at 15 k-points) to 12 s (bands at 105 k-points) on 4 vCPUs (AMD EPYC), summing to 73 s.", "Together these used 8.0 vCPU-minutes."]}}